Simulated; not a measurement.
{"formula": "UTa2O8", "space_group": "C2/m", "property": "refractive index and optical absorption", "method": {"name": "r²SCAN by independent particles, moved to HSE06's gap, without excitons, local fields, phonons or spin–orbit coupling", "program": "dft", "known_error": "In our tests on 54 crystals with direct gaps over 1.2 eV, it missed the refractive index measured below the gap by 3% on average, while Abbe numbers were about a quarter too high, and absorption near the edge was often only half the measured."}, "notes": ["The onsets share the error of HSE06's gap.", "Coordinates of k are in the reciprocal axes of the conventional cell.", "The remaining notes are on the crystal's structure and ground state.", "Where empty 5f levels set the gap, that in r²SCAN can be far narrower than a hybrid functional's, and we haven't tested it against measurement.", "With spin–orbit coupling a gap in r²SCAN is usually too narrow, so it needn't be nearer the real one than the gap without."], "caution": "Some of these results are doubtful; see the notes after them.", "structure": {"cell": {"a": 8.693, "b": 6.138, "c": 5.148, "beta": 101.67}, "sites": [["U", "2a", 0, 0, 0], ["Ta", "4i", 0.3283, 0, 0.5348], ["O", "4i", 0.1456, 0, 0.7857], ["O", "4i", 0.4437, 0, 0.2613], ["O", "8j", 0.1594, 0.2029, 0.3026]], "relaxed_in": "r²SCAN", "starting_structure": "a calculated one from the Alexandria database"}, "values": {"refractive_index_at_long_wavelengths": 2.18, "electronic_permittivity": 4.75, "refractive_index_at_589_nm": 2.24, "refractive_index_at_589_nm_by_polarisation": {"along b": 2.15, "at 39° from c": 2.24, "at 27° from a": 2.32}, "birefringence_at_long_wavelengths": 0.167, "birefringence_at_589_nm": 0.167, "abbe_number": 28, "onset_of_direct_absorption_at_1_per_μm_eV": 4.06, "onset_above_band_gap_eV": 0.04, "onset_of_direct_absorption_at_10_per_μm_eV": 4.3, "direct_absorption_at_589_nm_per_μm": 0, "efficiency_of_an_ideal_solar_cell_0.5_μm_thick_by_direct_absorption_percent": 0.0}, "ground_state": {"method": "r²SCAN", "program": "dft", "energy_above_hull_meV_per_atom": 28, "magnetic_order": "none"}, "notes_on_the_results": {"notes": ["Every transition is moved up by 1.57 eV, which makes the least direct gap 4.06 eV, as in HSE06. The band gap in HSE06 is 4.02 eV, and without phonons nothing is absorbed between the two.", "The transition across r²SCAN's least direct gap, at a point near k = (0.26, 0.33, −0.29), is weak: its Kane energy 2|p|²/m is 0.02 eV, as a mean over polarisations. No transition at that point up to 3.0 eV higher has a mean Kane energy of 1 eV.", "Some polarisation reaches 1 per μm at 4.06 eV, and at 4.30 eV all of them do, a spread of 0.24 eV. The first polarisation lies along b and the last at 36° from c, 90° apart.", "Up to 11 eV, the mean ε₂, smoothed by 0.1 eV, has peaks of 2.4 at 4.8 eV and 6.2 at 7.9 eV.", "With an empty 5f shell, the real absorption can begin far under HSE06's gap. UO₃'s begins about 1 eV under it (Wei et al., Chem. Sci. 16, 6744, 2025), and uranyl salts absorb from 2.5 eV (Skrodzki et al., Sci. Rep. 8, 11629, 2018), though our HSE06 gives UO₂F₂ a gap of 5.0 eV. If p, d or f levels of uranium form a band edge, spin–orbit coupling mixes them, which can brighten a weak or forbidden transition, though not one that parity forbids, and can shrink the spread between polarisations. r²SCAN misplaces the f levels of uranium, so the transitions from or to them are unreliable.", "Spin–orbit coupling, which is left out, narrows the least direct gap by 0.20 eV, and may move the onsets by as much.", "A uranyl group also absorbs light from about 2.5 eV (Skrodzki et al., 2018, Sci. Rep. 8, 11629), by an excitation within the group, which a band gap leaves out."]}, "run_times": {"this_property": ["HSE06 single point with band energies (11 atoms, 72 k-points, bands at 6 k-points): 1.7 min on 16 vCPUs (Intel Xeon).", "r²SCAN single point with independent-particle optics (11 atoms, 147 k-points, 97 bands, k·p interpolation between the k-points): 1.7 min on 4 vCPUs (Intel Xeon).", "r²SCAN single point with independent-particle optics (11 atoms, 147 k-points, 1 k-point for the optics, 38 empty bands): 37 s on 4 vCPUs (Intel Xeon).", "Together these used 36 vCPU-minutes."]}}